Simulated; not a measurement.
{"formula": "SrSiF6", "space_group": "R-3m", "property": "relaxed structure and formation energy", "method": {"name": "r²SCAN", "program": "dft", "known_error": "On oxides and halides in our tests, it missed measured formation enthalpies by 0.07 eV per atom and volumes by 1% on average. Its competing phases and elements may have used one too. Put on one zero, their energies agreed within 0.13 meV per atom in nine of ten, but about one magnetic run in fifty ended in another state."}, "notes": ["A learned potential took the relaxation's first steps, and DFT finished it. No distortion of lower symmetry was looked for, except any that an order of spins or orbitals brings, so the crystal may be unstable against one.", "The hull is built from a list of measured and predicted phases of these elements, in the same method. Most of those were relaxed by a learned potential and then loosely by DFT, which in a few left the potential's cell as it was.", "The formation energy is relative to fcc Sr (ferromagnetic in r²SCAN, unlike the real metal; the moments lower that metal by about 8 meV per Sr atom), diamond Si and F₂ molecules.", "The gap of a halide in r²SCAN is typically 25 to 35% too narrow, by our tests."], "caution": "Some of these results are doubtful; see the notes after them.", "values": {"formation_energy_eV_per_atom": -3.809, "energy_above_hull_meV_per_atom": 0, "cohesive_energy_eV_per_atom": 5.28, "band_gap_eV": 8.69, "gap_is_direct": true, "least_direct_gap_eV": 8.69, "density_g_per_cm3": 4.1, "volume_Å3_per_atom": 11.64, "magnetic_order": "none", "dimensions_of_bonding": 3, "is_polar": false, "nearest_neighbours_Å": {"Si–F": 1.69, "Sr–F": 2.66}, "neighbours": {"Sr": "12 F (6 at 2.66 and 6 at 2.69 Å)", "Si": "6 F at 1.69 Å [SiF₆ octahedron]", "F": "1 Si at 1.69 Å and 2 Sr at 2.66 and 2.69 Å"}, "shortest_distances_of_other_pairs_Å": {"Sr–Si": 3.32}, "lowest_mixture_of_other_formulas": [{"formula": "SiF4", "space_group": "I-43m", "share_of_atoms": 0.625, "formation_energy_eV_per_atom": -3.381, "structure_is_from": "the Materials Project"}, {"formula": "SrF2", "space_group": "Fm-3m", "share_of_atoms": 0.375, "formation_energy_eV_per_atom": -4.24, "structure_is_from": "the Materials Project"}], "energy_above_that_mixture_meV_per_atom": -106}, "structure": {"cell": {"a": 6.968, "c": 6.643}, "sites": [["Sr", "3a", 0, 0, 0], ["Si", "3b", 0, 0, 0.5], ["F", "18h", 0.1129, 0.8871, 0.651]], "relaxed_in": "r²SCAN", "before_relaxation": {"source": "a calculated one, made by putting other elements into a structure from the Materials Project or the Crystallography Open Database and relaxing it with the learned potential PET-OMat", "space_group": "R-3m", "cell": {"a": 7.109, "c": 6.747}, "sites": [["Sr", "3a", 0, 0, 0], ["Si", "3b", 0, 0, 0.5], ["F", "18h", 0.112, 0.888, 0.6514]]}}, "notes_on_the_results": {"notes": ["Through its 12 F, Sr shares faces with 2 Si, edges with 6 Sr, and corners with 6 Si. Through its 6 F, Si shares faces with 2 Sr, and corners with 6 Sr.", "Learned potentials relaxed some other structures of this formula and put them higher, and DFT didn't calculate them, so one may still be lower. The nearest is in space group Fm-3m, and is estimated to lie about 45 meV per atom higher.", "The relaxed crystal is itself among the listed phases, one built by analogy with a form of BaSiF₆.", "No moments survive from a start with parallel spins.", "The band gap is direct, at Γ."]}, "run_times": {"relaxation_and_ground_state": ["The learned potential PET-MAD, first guess at the structure, which DFT may not use (8 atoms): 13 s on 4 vCPUs (AMD EPYC).", "r²SCAN single point, 2 runs (8 atoms): 6 s (100 k-points, spin-polarised) and 8 s (8×8×8 k-mesh) on 4 vCPUs (Intel Xeon).", "r²SCAN relaxation (8 atoms, 100 k-points, 6 steps): 6 s on 4 vCPUs (Intel Xeon).", "r²SCAN single point with band energies, 2 runs (8 atoms, 5×5×5 k-mesh): 6 s (bands at 3 k-points) and 8 s (bands at 82 k-points) on 4 vCPUs (AMD EPYC).", "Together these used 3.1 vCPU-minutes."]}}